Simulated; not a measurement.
{"film": "amorphous In–Ga–Zn oxide (In:Ga:Zn = 2:1:2)", "defect": "two H in an oxygen vacancy", "method": "Plane-wave PAW DFT in VASP 6.6.1, with the potentials In_d, Ga_d_GW, Zn, O and H, at 450 eV, in a periodic amorphous cell of about 72 metal atoms, made self-consistent at the one k-point (¼, ¼, ¼). Each run begins with a rough one in PBEsol, which in a charged cell gives a BRMIX warning, as it starts from neutral atoms. Every run is a single point at a structure that r²SCAN relaxed in our DFT code, in a cell that a learned potential had quenched. A defect's structure is a minimum from a search about one site. It needn't be the lowest there, nor its charge the stable one. The cell has one defect for about 100 O, and a uniform background cancels any charge. Its O are matched to the perfect film's by the least movement, which also names any vacant site, and a distance from the defect is from the nearest of that site and its H. r²SCAN and LAK are meta-GGAs, and HSE06 is a screened hybrid. A shift is a core electron's binding energy, as XPS sees it, less its element's mean in the perfect cell. An initial-state shift has no hole, and is that of the depth of r²SCAN's 1s level, for the metals too. A shift with the hole comes from the cost in total energy of taking an electron from one atom's O 1s, In 3d, Ga 2p or Zn 2p shell and out of the cell, while the valence electrons relax, without spin, and the atoms and the other core electrons are held. That cost less the 1s level's depth is set against its mean over eight O, or two atoms of that metal, drawn at random from the perfect cell, and the difference is added to the initial-state shift. A defect's cell is aligned with the perfect one on the levels of the half of the atoms that lie furthest from the defect. The atoms described are any hydroxyl's O, the nearest metal to any H on metal and, where electrons are trapped, the nearby metal or pair of metals whose spheres gain most s electrons in r²SCAN. Beside an H, those must also match the metals that hold the electrons in our DFT code. If that leaves no O or no metal, the most changed one is added, which is that within 4 Å whose 1s level the defect moves most, up or down. In, Ga and Zn count as bonded to O within 2.65, 2.35 and 2.5 Å, and to H within 2.45, 2.2 and 2.25, and H to O within 1.3.", "film's_making": "The film is modelled by 7 cubic, periodic and stoichiometric cells of 161 atoms, with no surface and no hydrogen of their own. A learned potential cooled each from a melt, at 10 K/ps from 1,900 to 700 K, at no pressure. 1 more of this film's cells was dropped for beginning to crystallise. r²SCAN relaxed the cells to zero pressure, though a cube keeps a shear stress of about 1 GPa, and aged them: it put a vacancy (neutral, and +2) or a proton at each O, or a hydride beside each metal atom, relaxed, undid that and relaxed again, and kept any form that was over 0.04 eV lower with no O–O or metal–metal bond. A wider search can still find lower ones. A sputtered or ALD film isn't made so, and its structure may differ.", "known_errors": "An initial-state shift can have the wrong sign beside a defect: in our first 450 or so defects, r²SCAN's hole added 0.4 to 1.0 eV at a hydroxyl, and took 0.3 to 1.0 eV from a metal with trapped electrons, 0.2 ± 0.1 from a hydride's metal and 0.1 ± 0.2 from an O beside a vacancy. Beside a charged defect that was alone, with no free carriers, the shifts would be roughly 0.2 eV higher for each positive charge and lower for each negative one, which can be 100% of them, and that isn't added. The few drawn atoms leave the zero of the shifts with a hole unsure by about 0.04 eV, or 8% of a shift of 0.5 eV. In five defects' cells, a cutoff of 600 eV or four k-points moved r²SCAN's shifts by at most 0.01 eV, or 2% of their mean size. Between gases, such shifts were within about 5% of those of PySCF with all electrons, though each metal had only two or three gases. No larger cell was tried, and no second code has repeated a film.", "lab_check": "Against hydroxyls' measured O 1s shifts in eight crystalline hydroxides and oxyhydroxides, r²SCAN's were 14% (0.16 eV) off on average, mostly too small, which passes our bar of 25%. LAK's and HSE06's were 12% off. In amorphous InGaZnO₄, ZnGa₂O₄ and ZnAl₂O₄, seven separations of O 1s from a metal's line, less the same in that metal's own oxide, were 92% (0.23 eV) off in r²SCAN, which misses that bar, though the sources themselves scatter by 0.1 to 0.3 eV. The shifts of metal–metal bonds in GaSe and InSe had the right sign and were 33% too small, but are too few for a test. No shift at a vacancy or a hydride was checked.", "series": "XPS shifts: pairs of H in oxygen vacancies in amorphous In–Ga–Zn oxide (In:Ga:Zn = 2:1:2)", "cell": {"name": "cell 5, site 157", "atoms_with_no_defect": "In28 Ga14 Zn28 O91", "side_Å": 12.76, "film's_density_g/cm³": 6.03}, "charge": "0", "hydrogen_is": "two H on metals", "metals_about_the_vacant_site_in_the_perfect_film": "InGaZn", "atoms_within_4_Å_of_the_defect_or_described_below,_by_their_numbers_in_this_cell,_xyz_in_Å": "the vacant site: 0.51 1.97 -0.24; H 160: 0.00 0.00 0.00; H 161: 0.63 2.30 -0.34; Ga 32: -0.07 2.45 -1.80; Zn 47: 1.55 3.67 0.35; In 12: 1.82 0.30 0.13; In 13: -1.70 -0.72 0.78; O 74: -1.57 -1.24 -1.46; Ga 35: 0.00 -0.71 -2.45; O 138: 1.57 -0.08 2.14; O 103: 1.69 0.11 -2.05; O 137: -1.26 3.81 -1.51; O 98: -1.05 0.62 2.43; O 106: 2.69 4.24 -1.01; O 78: 1.80 3.20 2.18; O 97: 1.02 2.94 -3.19; O 151: -0.93 1.06 -2.67; O 112: -0.85 -2.71 0.92; O 102: 0.22 5.13 0.70; O 76: -2.78 1.24 0.45; Zn 42: -1.70 4.52 0.27; O 107: 3.68 1.17 0.21; O 135: 3.01 -1.57 0.22; O 105: 0.87 -2.48 -2.25; In 9: 1.04 1.54 3.23; In 0: -0.93 -3.26 -1.12; Zn 45: -2.77 0.10 -2.45; Ga 39: -2.38 1.92 2.13; Zn 51: 2.22 1.24 -3.65; In 18: 2.55 -1.86 2.38; In 1: 2.33 4.60 -3.11", "atoms": [{"line": "O 1s of atom 103", "is": "the most changed O within 4 Å", "neighbours_(and_how_many_O_each_metal_has)": "Ga at 1.92 Å (5 O), Zn at 2.03 Å (4 O), In at 2.19 Å (4 O), In at 2.27 Å (6 O)", "from_the_defect_Å": 2.66, "in_the_perfect_film": "Ga at 1.87 Å (4 O), Zn at 2.04 Å (4 O), In at 2.14 Å (5 O), In at 2.38 Å (6 O)", "moved_from_there_Å": 0.17, "initial-state_shift_in_r²SCAN_eV": 0.39, "of_which_the_change_from_the_perfect_film_eV": -0.29, "shift_with_the_hole_eV": {"r²SCAN": 0.29, "LAK": 0.31, "HSE06": 0.3}}, {"line": "In 3d of atom 12", "is": "the nearest metal to an H on metal", "neighbours": "O at 2.06, 2.06, 2.19 and 2.22 Å; H at 1.85 and 2.37 Å; nearest metal In at 3.12 Å", "from_the_defect_Å": 1.85, "in_the_perfect_film": "O at 2.04, 2.04, 2.10, 2.14 and 2.29 Å; nearest metal Zn at 3.17 Å", "moved_from_there_Å": 0.28, "initial-state_shift_in_r²SCAN_eV": 0.1, "of_which_the_change_from_the_perfect_film_eV": 0.32, "shift_with_the_hole_eV": {"r²SCAN": -0.09, "LAK": -0.09, "HSE06": -0.13}}, {"line": "Ga 2p of atom 32", "is": "the nearest metal to an H on metal", "neighbours": "O at 1.82, 1.83 and 1.86 Å; H at 1.63 Å; nearest metal Zn at 2.96 Å", "from_the_defect_Å": 1.63, "in_the_perfect_film": "O at 1.80, 1.83, 1.83 and 1.90 Å; nearest metal Zn at 2.95 Å", "moved_from_there_Å": 0.08, "initial-state_shift_in_r²SCAN_eV": 0.59, "of_which_the_change_from_the_perfect_film_eV": 0.54, "shift_with_the_hole_eV": {"r²SCAN": 0.42, "LAK": 0.43, "HSE06": 0.44}}], "other_atoms_within_4_Å": {"columns": "the atom (and its neighbours), its distance from the defect in Å, its initial-state shift in r²SCAN, and the change in that from the perfect film, in eV", "rows": ["Zn 47 (3 O and 1 H, was 4 O) 1.78 0.82 0.94", "In 13 (5 O and 1 H, was 5 O) 2.00 0.36 -0.07", "O 74 (In2GaZn, was In2Ga) 2.48 0.24 -0.10", "Ga 35 (5 O, was 4 O) 2.55 0.11 -0.20", "O 138 (In3) 2.66 -0.57 -0.24", "O 137 (Ga2Zn) 2.69 0.56 0.16", "O 98 (In3Ga) 2.72 -0.08 -0.10", "O 106 (InGaZn) 2.90 -0.32 -0.10", "O 78 (In2Zn) 2.92 0.34 0.22", "O 97 (In2GaZn, was In2Ga) 2.94 0.08 0.10", "O 151 (InGa2Zn) 2.97 0.56 -0.28", "O 112 (In2Zn) 2.99 -0.20 -0.01", "O 102 (GaZn3) 3.04 0.61 0.10", "O 76 (In2Ga) 3.08 -0.17 0.07", "Zn 42 (4 O) 3.27 0.30 0.09", "O 107 (In2Zn) 3.30 -0.60 0.04", "O 135 (In4) 3.40 -0.05 0.10", "O 105 (In3Ga, was In4) 3.46 -0.22 -0.10", "In 9 (5 O) 3.54 -0.20 -0.01", "In 0 (6 O, was 5 O) 3.57 0.41 -0.16", "Zn 45 (4 O) 3.70 0.04 -0.09", "Ga 39 (4 O) 3.73 -0.07 -0.01", "Zn 51 (4 O) 3.82 -0.07 -0.26", "In 18 (5 O) 3.95 -0.18 -0.03", "In 1 (5 O) 3.98 0.01 0.04"]}, "initial-state_shifts_in_r²SCAN_of_the_cell's_90_O": {"mean_change_from_the_perfect_film_of_the_15_within_4_Å_eV": -0.03, "greatest_eV": {"here": 1.16, "at_the_same_sites_in_the_perfect_film": 1.16}, "number_over_+0.8_eV": {"here": 2, "at_the_same_sites_in_the_perfect_film": 4}}, "mean_seconds_for_one_hole_on_16_vCPUs,_with_the_last_two_starting_from_r²SCAN's_orbitals": {"the start in PBEsol": 239, "r²SCAN": 450, "LAK": 568, "HSE06": 2524}, "run_times": ["r²SCAN ground state, with core levels and field gradients, in VASP, 2 runs (161 to 162 atoms): 564 to 574 s each on 16 vCPUs (AMD EPYC).", "single points with a core hole in r²SCAN, then LAK, then HSE06, in VASP, 3 runs (162 atoms): 3,039 to 4,561 s each on 16 vCPUs (AMD EPYC, Intel Xeon).", "LAK ground state, with core levels and field gradients, in VASP (162 atoms): 466 s on 16 vCPUs (AMD EPYC).", "HSE06 ground state, with core levels and field gradients, in VASP (162 atoms): 2,983 s on 16 vCPUs (Intel Xeon)."]}